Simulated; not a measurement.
{"subject": "InAlP₂ with Se on 3.12% of the P sites (6.8×10²⁰ cm⁻³)", "series": ["Dopants on 3.12% of the P sites of InAlP₂ (6.8×10²⁰ cm⁻³)", "Se on P in InAlP₂"], "host": {"name": "InAlP₂", "space_group": "P-4m2", "conventional_vectors_ang": {"a": [0.0, -4.016, 0.0], "b": [4.016, 0.0, 0.0], "c": [0.0, 0.0, 5.694]}, "about": "Its lattice was relaxed beforehand in our DFT code, with r²SCAN. It's an ordered model of an alloy whose real crystals are usually disordered.", "conduction_edge_at": "M", "valence_edge_at": "Γ"}, "cell": {"about": "One neutral dopant in a periodic cell with the undoped lattice, so the dopants form an ordered array, all of them substitutional, with no pairs, clusters or compensating defects. It doesn't show whether so much can be dissolved, or how much of it would be active in a real sample. In particular, one neutral dopant can't form a negative DX centre by taking another's electron.", "formula": "In16Al16P31Se", "nearest_dopants_apart_ang": 11.4, "vectors_ang": [[0.0, 0.0, -11.388], [8.033, 8.033, 5.694], [8.033, -8.033, -5.694]]}, "structure": {"method": "r²SCAN in VASP 6.6.1 (our patched build), on a k-mesh of 3×3×3, through Γ, with our own optimiser. PBEsol first relaxed 6 starts with no symmetry in a cell of 64 atoms: the dopant on its site, with its neighbours moved out or in, with a bond broken in either of two ways, and shaken. r²SCAN then relaxed the lowest few there, each with the symmetry that it nearly had, and the best once more with no symmetry and a bond stretched. A form with less symmetry is taken only if it's lower by about 0.03 eV. In r²SCAN, a dopant whose valence differs from the replaced atom's began with a moment, and unless one is given lost it, or was lower without it. A hybrid's own relaxation, which wasn't run, might trap a carrier that this leaves free.", "site": "P site, beside 2 Al and 2 In", "point_group": "mm2", "keeps_the_site's_symmetry": true, "dopant's_move_ang": 0.01, "bonds_ang": ["Al 2.529", "Al 2.529", "In 2.725", "In 2.725"], "the_replaced_atom's_bonds_ang": ["Al 2.389", "Al 2.389", "In 2.538", "In 2.538"], "atoms_near_the_dopant_ang": ["Se 0.000 0.000 0.000", "Al 2.121 0.000 1.378", "Al -2.121 0.000 1.378", "In 0.000 -2.161 -1.660", "In 0.000 2.161 -1.660", "P 2.008 -2.015 2.604", "P -2.008 -2.015 2.604", "P -2.008 2.015 2.604", "P 2.008 2.015 2.604", "P 0.000 4.024 0.023", "P 0.000 -4.024 0.023", "P 4.035 0.000 -0.002", "P -4.035 0.000 -0.002"]}, "lattice_strain": {"method": "r²SCAN in VASP 6.6.1 (our patched build): the doped cell's stress, less the undoped cell's and corrected for the plane waves' cutoff and the forces left on its atoms, over the host's stiffness. This is the strain that would free the cell, to first order, averaged over the dopant's orientations. It includes the free carriers' own effect. The bands below are at the undoped lattice, and the gap's further change is the undoped host's under this strain, in r²SCAN.", "known_error": "Against measured lattices, for 17 dopants in Si, Ge, diamond, GaAs, GaSb and two oxides, the median error in the strain over the dopants' density was 0.25 Å³, or 9%, with every sign right, which passed our check. In those oxides, Nb's in SrTiO₃ was 1% too large, and Sn's in In₂O₃ 37% too small. It has no layered host. ", "mean_linear_strain_percent": 0.111, "by_axis_percent": {"across c": -0.047, "along c": 0.428}, "linear_strain_over_the_dopants'_density_ang3": 1.64, "gap's_further_change_eV": -0.011}, "bands": {"method": "Each method is a self-consistent run in VASP 6.6.1 (our patched build) on the structure above, with a Gaussian smearing of 0.08 eV and no spin–orbit coupling. Our own script unfolds its orbitals by projecting them on the host's Bloch states. A doped cell's band edge is where most of the weight of the host's edge state has gone, so the dopant's own states may lie in the gap beyond it. Where the dopant splits degenerate states, an edge or valley is the mean of those that fold onto one k-point of the cell. Changes are from the same cell with no dopant, and an edge's own shift is against the mean potential at the cores of the host's atoms beyond the dopant's neighbours. A share on an atom is that of the weight within all the atoms' spheres. Carriers count as free where over half of their orbital (or 35%, if that gives a whole number of them) lies on the host's few states nearest the edge, or nearly all on its nearest dozen, and the edge itself holds some. Two filled orbitals that share one such state evenly count as one. The plane waves reach 330 eV, with the PAW files Al_GW, In_d_GW, P_GW and Se_GW. The undoped host's Fermi surface for that many carriers comes from fine k-meshes of its primitive cell, in the same method, at 0 K, and gives the rigid bands' values. The unfolded band's shift and slope at 4 pairs of k-points then give the values with the dopant, and those with the same carriers in a uniform background in its place. Those points lie away from the array's Bragg planes, on HSE06's surface for the nearest of 0.5, 1, 2 or 3 carriers in the cell. An ordered array also slows an orbital just by mixing in the host's states that it folds nearby, as a random alloy wouldn't. So the slope is divided by that which the same mixture of up to 14 of the nearest would have in the rigid bands. The Fermi level and the edges keep the array's repulsion between those states, except among nearly level ones, whose mean is taken. The optical mass is ne²/ε₀ωp², with ωp unscreened, so a measured plasma edge lies lower by about √ε∞. It has no enhancement by phonons. None of these functionals has the carriers' dynamical screening, which narrows a real doped crystal's gap, and only the hybrid has part of their exchange.", "known_error": "The masses missed our check against measured plasma energies: for 10 pairs of host and dopant, HSE06's median error was 32%, and the meta-GGAs' 19 to 34%. In HSE06, Mo in In₂O₃ got no mass, and counts as a miss. P in Ge was within 1%, Sn in In₂O₃ about 10% too light, C in GaAs 45% too heavy, and Nb in SrTiO₃ 65% too light. Two labs' masses for Al in ZnO themselves differ by a factor of 1.8. The rise of the absorption edge, or of the Fermi level over the valence edge, missed our check: for 10 donors in oxides and GaN, HSE06's was always above the measured one, by a median of 0.24 eV, or 82%, and the meta-GGAs' by 0.23 to 0.29 eV. It had the right order in 39 of the 41 pairs of one lab's samples that differ by over 0.05 eV. The gap's narrowing by carriers missed our check: for Si in β-Ga₂O₃ and Zn in GaAs, HSE06 gave only about 12% of that inferred from measurements, and the meta-GGAs about 5%. In our tests on F in ZnO and Al in Si, a cutoff of 620 eV with finer grids moved the meta-GGAs' change of gap, Fermi level and mass by at most 1%. For Al in 54 atoms of Si, a finer k-mesh moved HSE06's by 3%, 1% and under 1%. The array's shape matters. For 147 dopants in two shapes of cell, scaled to one concentration, r²SCAN's change of gap differed by a median of 0.012 eV (28% of it), and for one in ten by over 0.04 eV, or more than its own size. Between two shapes of cell, for 120 donors and acceptors in r²SCAN, the dopant's effect on the Fermi level differed by a median of 0.006 eV (2% of its depth), and for one in ten by over 0.04 eV (9%). Its effect on the mass differed by under 4% of the mass for nine in ten. ", "HSE06, a screened hybrid": {"k_mesh": "2×2×2, shifted off Γ", "spin": "It was run without spin.", "outcome": "Each dopant gives 1 free electron to the host's conduction band, or 6.8×10²⁰ cm⁻³.", "undoped_gap_eV": 2.267, "gap_change_eV": -0.023, "conduction_edge": {"shift_eV": -0.078, "weight_kept_percent": 95, "on_the_dopant_percent": 2.3, "split_between": [{"shift_eV": -0.18, "weight_percent": 45}, {"shift_eV": 0.014, "weight_percent": 50}]}, "valence_edge": {"shift_eV": -0.054, "weight_kept_percent": 99, "on_the_dopant_percent": 1.5}, "next_valleys": [{"band": "conduction", "at": "0.21 of the way from Γ to Z", "from_the_edge_when_undoped_eV": 0.135, "change_eV": 0.001}, {"band": "conduction", "at": "R", "from_the_edge_when_undoped_eV": 0.323, "change_eV": -0.005}], "free_electrons": {"with_the_dopant": {"fermi_level_above_the_conduction_edge_eV": 0.292, "fermi_level_above_the_valence_edge_eV": 2.536, "optical_mass_in_electron_masses": 0.41, "unscreened_plasma_energy_eV": 1.51}, "undoped_in_a_uniform_background": {"gap_change_eV": -0.042, "fermi_level_above_the_conduction_edge_eV": 0.309, "optical_mass_in_electron_masses": 0.412, "unscreened_plasma_energy_eV": 1.51}, "undoped_with_rigid_bands": {"fermi_level_above_the_conduction_edge_eV": 0.297, "optical_mass_in_electron_masses": 0.426, "optical_mass_by_axis": {"across c": 0.48, "along c": 0.348}, "unscreened_plasma_energy_eV": 1.48, "states_at_the_fermi_level_per_eV_cm3": 4.6e+21}}, "band_at_the_fermi_surface": {"slope_over_the_undoped_band's": 1.04, "at_each_pair_of_k_points": [1.04, 1.03, 1.1, 1.0], "with_only_the_seven_nearest_put_down_to_the_array": 1.02, "with_the_array's_own_slowing": 0.93, "weight_kept_percent": 85, "on_the_dopant_percent": 3.4, "mostly_in_its_shell": "s", "on_the_replaced_atom_when_undoped_percent": 1.2}}, "r²SCAN, a meta-GGA": {"k_mesh": "5×5×5, through Γ", "spin": "It was run without spin.", "outcome": "Each dopant gives 1 free electron to the host's conduction band, or 6.8×10²⁰ cm⁻³.", "undoped_gap_eV": 1.919, "gap_change_eV": 0.004, "conduction_edge": {"shift_eV": -0.051, "weight_kept_percent": 96, "on_the_dopant_percent": 2.1, "split_between": [{"shift_eV": -0.131, "weight_percent": 46}, {"shift_eV": 0.022, "weight_percent": 50}]}, "valence_edge": {"shift_eV": -0.055, "weight_kept_percent": 99, "on_the_dopant_percent": 1.5}, "next_valleys": [{"band": "conduction", "at": "0.21 of the way from Γ to Z", "from_the_edge_when_undoped_eV": 0.133, "change_eV": -0.005}, {"band": "conduction", "at": "R", "from_the_edge_when_undoped_eV": 0.264, "change_eV": -0.026}], "free_electrons": {"with_the_dopant": {"fermi_level_above_the_conduction_edge_eV": 0.256, "fermi_level_above_the_valence_edge_eV": 2.179, "optical_mass_in_electron_masses": 0.425, "unscreened_plasma_energy_eV": 1.49}, "undoped_in_a_uniform_background": {"gap_change_eV": -0.01, "fermi_level_above_the_conduction_edge_eV": 0.267, "optical_mass_in_electron_masses": 0.423, "unscreened_plasma_energy_eV": 1.49}, "undoped_with_rigid_bands": {"fermi_level_above_the_conduction_edge_eV": 0.264, "optical_mass_in_electron_masses": 0.425, "optical_mass_by_axis": {"across c": 0.497, "along c": 0.33}, "unscreened_plasma_energy_eV": 1.49, "states_at_the_fermi_level_per_eV_cm3": 4.8e+21}, "rigid_bands'_change_with_spin_orbit_coupling": {"fermi_level's_depth_eV": 0.024, "optical_mass_percent": 1}}, "band_at_the_fermi_surface": {"slope_over_the_undoped_band's": 1.0, "at_each_pair_of_k_points": [1.02, 1.02, 1.07, 0.92], "with_only_the_seven_nearest_put_down_to_the_array": 0.99, "with_the_array's_own_slowing": 0.93, "weight_kept_percent": 89, "on_the_dopant_percent": 2.9, "mostly_in_its_shell": "s", "on_the_replaced_atom_when_undoped_percent": 1.2}}, "TASK, a meta-GGA made for band gaps": {"k_mesh": "5×5×5, through Γ", "spin": "It was run without spin.", "outcome": "Each dopant gives 1 free electron to the host's conduction band, or 6.8×10²⁰ cm⁻³.", "undoped_gap_eV": 2.309, "gap_change_eV": 0.005, "conduction_edge": {"shift_eV": -0.053, "weight_kept_percent": 100, "on_the_dopant_percent": 1.3}, "valence_edge": {"shift_eV": -0.058, "weight_kept_percent": 99, "on_the_dopant_percent": 1.4}, "next_valleys": [{"band": "conduction", "at": "0.21 of the way from Γ to Z", "from_the_edge_when_undoped_eV": 0.373, "change_eV": -0.014}, {"band": "conduction", "at": "R", "from_the_edge_when_undoped_eV": 0.367, "change_eV": -0.032}], "free_electrons": {"with_the_dopant": {"fermi_level_above_the_conduction_edge_eV": 0.404, "fermi_level_above_the_valence_edge_eV": 2.719, "optical_mass_in_electron_masses": 0.457, "unscreened_plasma_energy_eV": 1.43}, "undoped_in_a_uniform_background": {"gap_change_eV": -0.02, "fermi_level_above_the_conduction_edge_eV": 0.422, "optical_mass_in_electron_masses": 0.472, "unscreened_plasma_energy_eV": 1.41}, "undoped_with_rigid_bands": {"fermi_level_above_the_conduction_edge_eV": 0.423, "optical_mass_in_electron_masses": 0.469, "optical_mass_by_axis": {"across c": 0.539, "along c": 0.372}, "unscreened_plasma_energy_eV": 1.41, "states_at_the_fermi_level_per_eV_cm3": 4.7e+21}}, "band_at_the_fermi_surface": {"slope_over_the_undoped_band's": 1.03, "at_each_pair_of_k_points": [1.04, 1.03, 0.96, 1.07], "with_only_the_seven_nearest_put_down_to_the_array": 1.02, "with_the_array's_own_slowing": 1.01, "weight_kept_percent": 91, "on_the_dopant_percent": 2.6, "mostly_in_its_shell": "s", "on_the_replaced_atom_when_undoped_percent": 1.3}, "notes": ["This method puts another state lowest at the conduction edge's k-point than the others do, so its edge and its change of gap are that state's."]}, "LAK, a meta-GGA made for gaps and bonding": {"k_mesh": "5×5×5, through Γ", "spin": "It was run without spin.", "outcome": "Each dopant gives 1 free electron to the host's conduction band, or 6.8×10²⁰ cm⁻³.", "undoped_gap_eV": 2.322, "gap_change_eV": 0.006, "conduction_edge": {"shift_eV": -0.049, "weight_kept_percent": 95, "on_the_dopant_percent": 2.2, "split_between": [{"shift_eV": -0.13, "weight_percent": 45}, {"shift_eV": 0.023, "weight_percent": 50}]}, "valence_edge": {"shift_eV": -0.055, "weight_kept_percent": 99, "on_the_dopant_percent": 1.4}, "next_valleys": [{"band": "conduction", "at": "0.21 of the way from Γ to Z", "from_the_edge_when_undoped_eV": 0.137, "change_eV": 0.002}, {"band": "conduction", "at": "R", "from_the_edge_when_undoped_eV": 0.323, "change_eV": -0.038}], "free_electrons": {"with_the_dopant": {"fermi_level_above_the_conduction_edge_eV": 0.239, "fermi_level_above_the_valence_edge_eV": 2.567, "optical_mass_in_electron_masses": 0.459, "unscreened_plasma_energy_eV": 1.43}, "undoped_in_a_uniform_background": {"gap_change_eV": 0.001, "fermi_level_above_the_conduction_edge_eV": 0.247, "optical_mass_in_electron_masses": 0.459, "unscreened_plasma_energy_eV": 1.43}, "undoped_with_rigid_bands": {"fermi_level_above_the_conduction_edge_eV": 0.248, "optical_mass_in_electron_masses": 0.458, "optical_mass_by_axis": {"across c": 0.532, "along c": 0.358}, "unscreened_plasma_energy_eV": 1.43, "states_at_the_fermi_level_per_eV_cm3": 5.2e+21}}, "band_at_the_fermi_surface": {"slope_over_the_undoped_band's": 1.0, "at_each_pair_of_k_points": [1.02, 1.02, 1.08, 0.9], "with_only_the_seven_nearest_put_down_to_the_array": 0.98, "with_the_array's_own_slowing": 0.91, "weight_kept_percent": 88, "on_the_dopant_percent": 3.2, "mostly_in_its_shell": "s", "on_the_replaced_atom_when_undoped_percent": 1.2}}, "agreement": "The methods agree on the number of free carriers. At the undoped lattice the gap narrows in HSE06, and changes by no more than 0.01 eV in r²SCAN, TASK and LAK. Against the rigid bands', the optical mass changes by no more than 8% in HSE06, r²SCAN, TASK and LAK."}, "run_times": ["PBEsol relaxation of a doped cell in VASP, 6 runs (64 atoms): 300 to 531 s each on 8 vCPUs (Intel Xeon).", "r²SCAN relaxation of a doped cell in VASP, 2 runs (64 atoms): 1,331 to 2,368 s each on 32 vCPUs (AMD EPYC).", "r²SCAN bands of the doped cell in VASP (64 atoms): 2,071 s on 32 vCPUs (AMD EPYC).", "r²SCAN stress of the doped cell in VASP (64 atoms): 1,641 s on 32 vCPUs (AMD EPYC).", "r²SCAN stress of the undoped cell in VASP (64 atoms): 1,398 s on 32 vCPUs (AMD EPYC).", "r²SCAN bands of the undoped cell in VASP (64 atoms): 928 s on 32 vCPUs (Intel Xeon).", "r²SCAN bands of the undoped cell with carriers in a uniform background in VASP (64 atoms): 968 s on 32 vCPUs (Intel Xeon).", "TASK bands of the doped cell in VASP (64 atoms): 1,462 s on 32 vCPUs (AMD EPYC).", "TASK bands of the undoped cell in VASP (64 atoms): 1,094 s on 32 vCPUs (Intel Xeon).", "TASK bands of the undoped cell with carriers in a uniform background in VASP (64 atoms): 1,120 s on 32 vCPUs (AMD EPYC).", "LAK bands of the doped cell in VASP (64 atoms): 1,677 s on 32 vCPUs (Intel Xeon).", "LAK bands of the undoped cell in VASP (64 atoms): 1,363 s on 32 vCPUs (AMD EPYC).", "LAK bands of the undoped cell with carriers in a uniform background in VASP (64 atoms): 1,337 s on 32 vCPUs (AMD EPYC).", "HSE06 bands of the doped cell in VASP (64 atoms): 6,352 s on 32 vCPUs (AMD EPYC).", "HSE06 bands of the undoped cell in VASP (64 atoms): 7,616 s on 32 vCPUs (Intel Xeon).", "HSE06 bands of the undoped cell with carriers in a uniform background in VASP (64 atoms): 6,485 s on 32 vCPUs (AMD EPYC)."]}